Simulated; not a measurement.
{"formula": "BiSnBS4", "space_group": "P2_1", "property": "point defect", "of": {"defect": "F on S's site", "site": ["S", "2a", 0.5035, 0.7403, 0.2988]}, "method": {"name": "r²SCAN+rVV10 supercell at one k-point, searched from several starting structures in PBEsol, corrected for its size, and set against HSE06's band edges", "program": "VASP 6.6.1, with our DFT code for the band edges and the permittivity, and pydefect 0.10.1 for the correction"}, "notes": ["Charges from +1 to −1 were calculated, in a supercell of 56 atoms whose images lie 11.2 Å apart. There, at one mean-value k-point, away from Γ, VASP relaxed twelve defect structures with PBEsol, and then, with r²SCAN+rVV10, the best at each charge that the defect held. A relaxation stops, often at its first step in the second functional, once it is predicted to gain under 4 meV more in the first or 8 meV in the second, and that gain is counted. One that runs out of steps may have up to 50 meV left. The size correction (after Kumagai and Oba) uses a static permittivity of 11 to 56 by axis. Of three sites it is on the one that is lowest at a charge of +1, by 0.01 and 0.55 eV in PBEsol. Its other charges were started only there, and on another site its levels may differ. Of the four sites that S has, only three were calculated.", "Only the nearest neighbours are listed, so longer bonds may be left out.", "The remaining notes are on the crystal's structure and ground state.", "Without spin–orbit coupling, the gap in r²SCAN+rVV10 of a compound of Pb, Bi or Po can be far wider than the real one, as it is in PbTe and Bi₂Te₃.", "With spin–orbit coupling a gap in r²SCAN+rVV10 is usually too narrow, so it needn't be nearer the real one than the gap without."], "caution": "Some of these results are doubtful; see the notes after them.", "values": {"stable_charges": null, "transition_levels": null, "formation_energy_with_fermi_level_at_valence_band_top_eV": null, "formation_energy_with_fermi_level_in_mid_gap_eV": null}, "structure": {"cell": {"a": 5.979, "b": 6.267, "c": 9.124, "beta": 107.63}, "sites": [["Bi", "2a", 0.1919, 0, 0.355], ["Sn", "2a", 0.2301, 0.0724, 0.9426], ["B", "2a", 0.3468, 0.4963, 0.3032], ["S", "2a", 0.0651, 0.4929, 0.3398], ["S", "2a", 0.0967, 0.4801, 0.9218], ["S", "2a", 0.4931, 0.251, 0.2826], ["S", "2a", 0.5035, 0.7403, 0.2988]], "relaxed_in": "r²SCAN+rVV10", "starting_structure": "a guess, made by putting other elements into another crystal's structure, and relaxing or resizing it with learned potentials"}, "ground_state": {"method": "r²SCAN+rVV10", "program": "our DFT code", "energy_above_hull_meV_per_atom": 0, "magnetic_order": "none"}, "notes_on_the_results": {"notes": ["The band edges are HSE06's, by our DFT code, 2.1 eV apart. Aligned by the mean electrostatic potential, HSE06's valence-band top lies 0.22 eV below r²SCAN+rVV10's, and its conduction-band bottom 0.16 eV above r²SCAN+rVV10's, whose gap is 1.67 eV with the supercell's settings. These values leave out spin–orbit coupling, which narrows the ground state's gap by 0.18 eV. Unless it is said below, a deep level stays put while those edges move, so its depth changes by that edge's shift.", "The defect's levels aren't settled, since at a charge of −1 the whole cell rearranged. Started from the same rearrangement, the perfect supercell gains nothing that matters in PBEsol, so the rearrangement is the defect's own, and reaches too far for this cell.", "The study goes on without counting those runs of the defect, so none of the numbers below is settled. As the Fermi level rises through the gap, the defect's charge goes from +1 to 0, then −1. (+1/0) lies 1.42 eV above the valence-band top and 0.63 eV below the conduction-band bottom. (0/−1) lies 1.76 eV above the valence-band top and 0.30 eV below the conduction-band bottom. A missing state could only deepen the donor level.", "At a charge of +1, it has 1 B at 1.37 Å, where S had 1 B at 1.80 Å and 1 Bi at 2.64 Å (of which 1 Bi is now 3.11 Å away), and lies 0.5 Å off the site. At a charge of 0, with one unpaired electron and 71% of the atoms' spin on one Bi, it has 1 B at 1.37 Å, where S had 1 B at 1.80 Å and 1 Bi at 2.64 Å (of which 1 Bi is now 3.25 Å away), and lies 0.6 Å off the site. At a charge of −1, it has 1 B at 1.43 Å, where S had 1 B at 1.80 Å and 1 Bi at 2.64 Å (of which 1 Bi is now 3.04 Å away), and lies 0.6 Å off the site.", "Formation energy, not settled: 0.80 eV with the Fermi level in mid-gap (−0.23 eV at the valence-band top and 0.89 eV at the conduction-band bottom), under the conditions of growth that favour the defect most, with chemical potentials, counted from the elements at 0 K, of −3.89 eV for F and −0.58 eV for S, in equilibrium with solid Bi₂S₃ from the Materials Project, solid SnS from the Materials Project, solid BF₃ from the Materials Project and solid BS from our own calculations. Where the energy is below zero, the defect would form until it had moved the Fermi level.", "At a charge of 0 the defect can capture a hole from the valence-band top, which frees 1.42 eV. Its luminescence isn't settled, since its levels aren't, so these numbers are only for information. The atoms then move, by 5.2 amu^½ Å in mass-weighted distance, and give 0.69 eV to phonons, so the emission peaks at 0.73 eV. Of that relaxation, 0.12 eV is the correction for the cell's size, mostly for the ions' polarisation beyond it. The motion and its forces are only those within the cell. By the forces that set off that motion, the phonons' mean energy is 19 meV, and so the Huang–Rhys factor is 36. That makes the band 0.27 eV wide at half its height in the cold, and 0.45 eV at 300 K. The two states' parabolas cross 0.20 eV up, which is the classical barrier to capture without light. Any error in HSE06's gap passes into these energies.", "At a charge of −1 at least one starting structure didn't settle, or rearranged the whole cell, and is left out.", "These further numbers aren't settled. Another state at a charge of −1 isn't counted, since the whole cell rearranged. If it is counted, then by r²SCAN+rVV10's own states, at +1, 0 and −1, (0/−1) lies 0.48 eV below the conduction-band bottom."], "on_the_method": {"known_error": "Twenty donors' levels were 0.15 eV from measured ones on average, but the seven deeper than 0.1 eV were 0.4 off and the worst 1.4; formation energies were 0.5 eV off for Schottky and Frenkel pairs, nearly all in halides, and a like calculation of neutral oxygen vacancies was 0.8 eV off."}}, "run_times": {"this_property": ["Our DFT code, r²SCAN single point, 2 runs (14 atoms): 10 s (30 k-points) and 26 s (120 k-points) on 4 vCPUs (AMD EPYC).", "Our DFT code, r²SCAN single point with band energies (14 atoms, 30 k-points, bands at 100 k-points): 16 s on 16 vCPUs (AMD EPYC).", "Our DFT code, r²SCAN single point with band energies, 2 runs (14 atoms, 30 k-points): 22 s (bands at 35 k-points) and 26 s (bands at 40 k-points) on 4 vCPUs (AMD EPYC).", "Our DFT code, HSE06 single point with band energies (14 atoms, 30 k-points, bands at 5 k-points): 88 s on 16 vCPUs (AMD EPYC).", "Our DFT code, r²SCAN single point with band energies (14 atoms, 60 k-points, bands at 4 k-points): 20 s on 4 vCPUs (AMD EPYC).", "Our DFT code, r²SCAN DFPT Γ-point phonons, permittivity and Born charges with their ground state (14 atoms, 60 k-points, further k-points of its own for the field's response): 61 s on 16 vCPUs (AMD EPYC).", "Our DFT code, r²SCAN DFPT Γ-point phonons with their ground state (14 atoms, 200 k-points): 87 s on 16 vCPUs (AMD EPYC).", "pydefect, finite-size charge corrections, 17 runs: 2 to 3 s each on 4 vCPUs (AMD EPYC), summing to 36 s.", "Its runs, timed or not, include those on the perfect crystal, and any on an element, but not those behind its hull of competing phases."]}}